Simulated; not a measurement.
{"formula": "Cr5Rh6Ir", "space_group": "Immm", "property": "magnetic ground state among collinear orders", "method": {"name": "r²SCAN", "program": "dft", "known_error": "On metals of V to Ni other than oxides and halides in our tests, it told rightly whether a magnet has a net moment or is an antiferromagnet in 82 of 96, made strong magnets' net moments 14% too large on average, and gave moments to 13 of 22 that have no magnetic order. Its competing phases and elements may have used any of our builds. Put on one zero, their energies agreed within 0.13 meV per atom in nine of ten, but about one magnetic run in fifty ended in another state."}, "notes": ["The moments are spins alone, and a site's is that within a sphere whose radius is about 0.4 of its atom's shortest bond.", "A label such as Cr1 counts that element's sites, in the structure's order.", "The values with spin–orbit coupling rest on a further run, with no atom moved and the spins started along c. All the others leave it out.", "r²SCAN puts the magnetic metals Cr, Fe and Co too low in energy beside many of their compounds, so one that has been made can seem unstable, most of all where that element is among its competing phases.", "Plain r²SCAN's moments in the antiferromagnetic metals that we tested were about right where the measured ones are large, but 1 to 2 μB too high where those are about 2 μB or less. Plain r²SCAN also gives moments, small or large, to many metals that have no magnetic order.", "r²SCAN's large moments on Cr made several metals' volumes over 5% too large in our tests."], "caution": "Some of these results are doubtful; see the notes after them.", "structure": {"cell": {"a": 3.817, "b": 7.471, "c": 11.447}, "sites": [["Cr", "2a", 0, 0, 0], ["Cr", "4i", 0, 0, 0.3386], ["Cr", "4j", 0.5, 0, 0.1657], ["Rh", "4h", 0, 0.2521, 0.5], ["Rh", "8l", 0, 0.2491, 0.1669], ["Ir", "2d", 0.5, 0, 0.5]], "relaxed_in": "r²SCAN", "starting_structure": "a calculated one from the Alexandria database"}, "values": {"magnetic_order": "antiferromagnetic", "kind_of_order_is_decided_in_this_method": true, "net_moment_μB_per_formula_unit": 0.0, "site_moments_μB": {"Cr1": [2.88, -2.88], "Cr2": [2.72, -2.72], "Cr3": [2.85, -2.85], "Rh1": [0.16, -0.16], "Rh2": [0.07, -0.07], "Ir": [0.58, -0.58]}, "with_spin_orbit": {"sizes_of_spin_moments_μB": {"Cr": {"from": 2.72, "to": 2.87}, "Rh": 0.1, "Ir": 0.57}}, "without_it_on_the_same_k_points": {"sizes_of_spin_moments_μB": {"Cr": {"from": 2.72, "to": 2.88}, "Rh": 0.11, "Ir": 0.6}}, "list_of_orders": [{"order": "the ground state's order (spins opposed in all of the Cr1–Cr3 pairs at 2.79 Å, all of the Cr2–Cr3 pairs at 2.82 Å, none of the Cr2–Cr2 pairs at 3.59 Å and none of the Cr1–Cr2 pairs at 4.05 Å)", "energy_meV_per_magnetic_atom": -181}, {"order": "spins opposed in half of the Cr1–Cr3 pairs at 2.79 Å, half of the Cr2–Cr3 pairs at 2.82 Å, all of the Cr2–Cr2 pairs at 3.59 Å and all of the Cr1–Cr2 pairs at 4.05 Å", "energy_meV_per_magnetic_atom": -121}, {"order": "spins opposed in all of the Cr1–Cr3 pairs at 2.79 Å, all of the Cr2–Cr3 pairs at 2.82 Å, all of the Cr2–Cr2 pairs at 3.59 Å and none of the Cr1–Cr2 pairs at 4.05 Å", "energy_meV_per_magnetic_atom": -75}, {"order": "parallel spins", "energy_meV_per_magnetic_atom": 0}]}, "ground_state": {"method": "r²SCAN", "program": "dft", "energy_above_hull_meV_per_atom": 7}, "notes_on_the_results": {"notes": ["By their coarse meshes of k-points, the list's energies can be several meV off.", "Spins are opposed in all of the Cr1–Cr3 pairs at 2.69 Å and in all of the Cr2–Cr3 pairs at 2.75 Å. The spins form alternating (100) layers, 1.9 Å apart.", "This is the lowest state found from 28 collinear starts. The list's distances and energies, per Cr, are from rougher runs with fewer k-points, on the structure relaxed from parallel spins. With the two compared states relaxed and with the full k-points, this state lies 219 meV per Cr below parallel spins. The list leaves out further states, from −72 up."]}}